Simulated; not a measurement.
{"formula": "Y8GeAs3Te4", "space_group": "R-3m", "property": "relaxed structure and formation energy", "method": {"name": "r²SCAN+rVV10", "program": "dft"}, "notes": ["A learned potential took the relaxation's first steps, and DFT finished it. No distortion of lower symmetry was looked for, except any that an order of spins or orbitals brings, so the crystal may be unstable against one.", "The values with spin–orbit coupling rest on a further run, with no atom moved. All the others leave it out.", "The hull is built from a list of measured and predicted phases of these elements, in the same method. Most of those were relaxed by a learned potential and then loosely by DFT, which in a few left the potential's cell as it was.", "In our tests the cohesive energies of 22 transition metals missed by 0.4 eV per atom on average, and a compound carries its elements' errors in proportion.", "The states at the Fermi level are averaged over about 0.1 eV.", "A label such as Y1 counts that element's sites, in the structure's order.", "Our list of phases has no other structure of this formula, so none was compared."], "structure": {"cell": {"a": 8.398, "c": 21.062}, "sites": [["Y", "6c", 0, 0, 0.2601], ["Y", "18h", 0.1653, 0.8347, 0.0732], ["Ge", "3a", 0, 0, 0], ["As", "9e", 0.5, 0, 0], ["Te", "3b", 0, 0, 0.5], ["Te", "9d", 0.5, 0, 0.5]], "relaxed_in": "r²SCAN+rVV10", "before_relaxation": {"source": "a calculated one from the Alexandria database", "space_group": "R-3m", "cell": {"a": 8.438, "c": 21.254}, "sites": [["Y", "6c", 0, 0, 0.2606], ["Y", "18h", 0.1654, 0.8346, 0.0729], ["Ge", "3a", 0, 0, 0], ["As", "9e", 0.5, 0, 0], ["Te", "3b", 0, 0, 0.5], ["Te", "9d", 0.5, 0, 0.5]]}}, "values": {"formation_energy_eV_per_atom": -1.701, "energy_above_hull_meV_per_atom": 3, "cohesive_energy_eV_per_atom": 5.33, "band_gap_eV": 0.0, "states_at_fermi_level_per_eV_per_atom": 0.34, "unenhanced_sommerfeld_coefficient_mJ_per_K2_per_mol_of_atoms": 0.81, "density_g_per_cm3": 5.88, "volume_Å3_per_atom": 26.8, "magnetic_order": "none", "formation_energy_with_spin_orbit_eV_per_atom": -1.697, "band_gap_with_spin_orbit_eV": 0.0, "states_at_fermi_level_with_spin_orbit_per_eV_per_atom": 0.34, "dimensions_of_bonding": 3, "is_polar": false, "nearest_neighbours_Å": {"Y–Ge": 2.86, "Y–As": 2.87, "Y–Te": 3.11}, "neighbours": {"Y1": "3 As at 2.87 Å and 3 Te at 3.12 Å [YAs₃Te₃ octahedron, angles 85 to 94°]", "Y2": "1 Ge at 2.86 Å, 2 As at 2.88 Å and 3 Te (2 at 3.11 and 1 at 3.14 Å)", "Ge": "6 Y at 2.86 Å [octahedron, angles 86 to 94°]", "As": "6 Y (2 at 2.87 and 4 at 2.88 Å)", "Te1": "6 Y at 3.14 Å", "Te2": "6 Y (4 at 3.11 and 2 at 3.12 Å)"}, "shortest_distances_of_other_pairs_Å": {"Y–Y": 3.91}, "lowest_mixture_of_other_formulas": [{"formula": "Y2AsTe", "space_group": "P6_3/mmc", "share_of_atoms": 0.5, "formation_energy_eV_per_atom": -1.787, "structure_is_by_analogy": true}, {"formula": "Y4GeAsTe2", "space_group": "P2/m", "share_of_atoms": 0.5, "formation_energy_eV_per_atom": -1.621, "structure_is_from": "Alexandria"}], "energy_above_that_mixture_meV_per_atom": 3}, "notes_on_the_results": {"notes": ["Through its 3 As and 3 Te, Y1 shares edges with 12 Y, and corners with 6 Y (Y–As/Te–Y 180°). Through its 2 As and 3 Te, Y2 shares edges with 8 Y, and corners with 9 Y (Y–As/Te–Y 84 to 180°). That count leaves out Ge.", "The formation energy is relative to hcp Y (ferromagnetic in r²SCAN+rVV10, unlike the real metal; the moments lower that metal by about 40 meV per Y atom), diamond Ge, grey As and trigonal Te.", "The relaxed crystal is itself among the listed phases, one from Alexandria.", "No lower state came from starting with parallel spins."], "on_the_method": {"known_error": "On compounds with a large volume per atom in our tests, it missed measured formation enthalpies by 0.06 eV per atom and volumes by 1.7% on average. Its competing phases and elements may have used any of our builds. Put on one zero, their energies agreed within 0.13 meV per atom in nine of ten, but about one magnetic run in fifty ended in another state."}}, "run_times": {"relaxation_and_ground_state": ["The learned potential PET-MAD, first guess at the structure, which DFT may not use (16 atoms): 11 s on 4 vCPUs (AMD EPYC).", "r²SCAN+rVV10 single point, 2 runs (16 atoms): 14 s (108 k-points, light settings) and 18 s (3×3×3 k-mesh, spin-polarised) on 4 vCPUs (AMD EPYC).", "r²SCAN+rVV10 single point, 3 runs (16 atoms): from 9 s (108 k-points, spin-polarised, light settings) to 20 s (8×8×8 k-mesh) on 16 vCPUs, summing to 38 s.", "r²SCAN+rVV10 relaxation (16 atoms, 108 k-points, 5 steps): 11 s on 16 vCPUs (AMD EPYC).", "r²SCAN+rVV10 single point with band energies (16 atoms, 5×5×5 k-mesh, bands at 65 k-points): 13 s on 16 vCPUs (AMD EPYC).", "r²SCAN+rVV10 single point with density of states (16 atoms, 50 k-points, 400-point k-mesh for the density of states): 15 s on 16 vCPUs (AMD EPYC).", "r²SCAN+rVV10+SOC single point with density of states (16 atoms, 50 k-points, 400-point k-mesh for the density of states): 33 s on 16 vCPUs (AMD EPYC).", "Together these used 32 vCPU-minutes."]}}